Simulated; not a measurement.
{"formula": "BaAlSbS4", "space_group": "P2_1/m", "property": "Mössbauer parameters", "of": {"nucleus": "121Sb"}, "method": {"name": "r²SCAN+rVV10", "program": "dft", "known_error": "In our tests its isomer shifts missed 16 measured ones by 0.5 mm/s on average, and its quadrupole couplings missed 83 measured ones of various elements, three of them Sb's, by 10% in the median."}, "notes": ["The parameters are for atoms at rest. Velocities are for the γ ray of 37.13 keV. The coupling is eQVzz, for the ground level's tabulated quadrupole moment Q of −543 mb (Stone, IAEA, INDC(NDS)-0833, 2021).", "The isomer shift is against InSb, from the density at the nucleus by a straight line that is fitted to the measured shifts of 16 sites. In our tests that line put InSb itself at +0.47 mm/s, and not at zero. How well it ranks similar crystals hasn't been tested.", "Spin–orbit coupling is left out, which can move the gradients at and beside Sb. In our tests it moved some heavy elements' by next to nothing, and Bi's in Bi₂Se₃ by over half.", "The remaining notes are on the crystal's structure and ground state.", "The gap in r²SCAN+rVV10 is typically 20 to 30% too narrow, by our tests."], "values": {"sites": {"Sb": {"isomer_shift_mm_per_s": -5.58, "quadrupole_coupling_mm_per_s": 9.44, "Vzz_1e21_V_per_m2": -21.5, "asymmetry": 0.32, "Vzz_axis": "along c"}}}, "structure": {"cell": {"a": 6.981, "b": 6.728, "c": 8.405, "beta": 108.27}, "sites": [["Ba", "2e", 0.2354, 0.25, 0.4612], ["Al", "2e", 0.7588, 0.25, 0.8156], ["Sb", "2e", 0.2771, 0.25, 0.0089], ["S", "2e", 0.8927, 0.25, 0.6135], ["S", "2e", 0.9591, 0.25, 0.0852], ["S", "4f", 0.4613, 0.0057, 0.2238]], "relaxed_in": "r²SCAN+rVV10", "starting_structure": "a calculated one from the Alexandria database"}, "ground_state": {"method": "r²SCAN+rVV10", "program": "dft", "energy_above_hull_meV_per_atom": 84, "magnetic_order": "none"}, "notes_on_the_results": {"notes": ["By Löwdin's projections, Sb's valence shell holds 1.82 s and 2.29 p electrons, of which the p orbital along the axis of Vzz holds 0.92 electrons, and the two across it 0.69 each on average. These counts move charge from anions to cations, so they compare only between sites with like neighbours, and to about 0.03 electron. In our tests such counts followed large changes of a gradient, but not always those of about 10%. In a few test crystals an s electron was worth about −19 mm/s of shift, and a p electron +1."]}, "run_times": {"this_property": ["r²SCAN+rVV10 single point with electric field gradients (14 atoms, 96 k-points): 7 s on 16 vCPUs (AMD EPYC).", "r²SCAN+rVV10 single point (14 atoms, 96 k-points): 14 s on 16 vCPUs (AMD EPYC).", "Together these used 5.6 vCPU-minutes."]}}